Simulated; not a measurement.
{"formula": "BaHgCdBr6", "space_group": "P312", "property": "effective masses", "method": {"name": "r²SCAN+rVV10 without spin–orbit coupling or phonons, as the bare bands' conductivity masses, averaged over each edge's carriers at 300 K", "program": "The DFT code and BoltzTraP2 26.3.1", "known_error": "We have no test on bands as narrow as its holes', whose masses depend strongly on the functional, and whose real carriers often hop as small polarons, while in our tests the electrons' masses of 12 semiconductors were 8% off HSE06's."}, "notes": ["A carrier's mass is the harmonic mean over directions.", "The distance to the next band is the least at one k-point, among the states within 0.1 eV of the edge.", "Spin–orbit coupling on its heavy atoms can change the masses markedly.", "Coordinates of k are in the reciprocal axes of the conventional cell.", "The remaining notes are on the crystal's structure and ground state.", "The gap of a halide in r²SCAN+rVV10 is typically 25 to 35% too narrow, by our tests."], "structure": {"cell": {"a": 7.17, "c": 6.877}, "sites": [["Ba", "1a", 0, 0, 0], ["Hg", "1d", "1/3", "2/3", 0.5], ["Cd", "1f", "2/3", "1/3", 0.5], ["Br", "6l", 0.3709, 0.0041, 0.265]], "relaxed_in": "r²SCAN+rVV10", "starting_structure": "a calculated one from the Alexandria database"}, "values": {"electron_mass_mₑ": 0.53, "electron_masses_by_direction_mₑ": {"in the ab plane": 0.56, "along c": 0.48}, "electron_density_of_states_mass_mₑ": 0.5, "effective_density_of_conduction_states_at_300_K_per_cm3": 8.8e+18, "conduction_bottom_at": "Γ", "distance_to_the_next_conduction_band_eV": 1.31, "hole_mass_mₑ": 3.5, "hole_masses_by_direction_mₑ": {"in the ab plane": 3.1, "along c": 4.7}, "hole_density_of_states_mass_mₑ": 5.8, "effective_density_of_valence_states_at_300_K_per_cm3": 3.5e+20, "valence_top_at": "near k = (0.67, −0.33, 0.11)", "distance_to_the_next_valence_band_eV": 0.0}, "ground_state": {"method": "r²SCAN+rVV10", "program": "dft", "energy_above_hull_meV_per_atom": 73, "magnetic_order": "none"}, "run_times": {"this_property": ["r²SCAN+rVV10 single point with band energies, 2 runs (9 atoms, 4×4×4 k-mesh): 18 s (bands at 1 k-point) and 24 s (bands at 34 k-points) on 4 vCPUs (Intel Xeon).", "r²SCAN+rVV10 single point with band energies, 4 runs (9 atoms, 4×4×4 k-mesh): from 7 s (bands at 191 k-points) to 36 s (bands at 320 k-points) on 16 vCPUs, summing to 65 s.", "BoltzTraP2, band interpolation and Boltzmann transport (9 atoms, 6 bands, 284 irreducible k-points): 6 s on 4 vCPUs (Intel Xeon).", "Together these used 21 vCPU-minutes."]}}